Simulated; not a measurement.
{"material": "amorphous B₆₇N₃₃ at 3.014 g/cm³", "family": "covalent amorphous films", "design": {"base": "B", "second": "N", "second_percent": 33, "third": null, "third_percent": 0, "fourth": null, "fourth_percent": 0, "packing": 95}, "nominal_atomic_percent": {"B": 67.0, "N": 33.0}, "method": "One cell of this glass, which learned potentials quenched from the melt and DFT then relaxed. One cell's values scatter about the glass's. Springs hindered gas molecules from forming while it was hot, and where there is Si they also hinder any O from bonding to C or H. The density is an input. So fast a quench leaves far more dangling bonds than a real film has, and the composition may really crystallise or unmix. VASP then calculated the cells in r²SCAN+rVV10 at one k-point, without spin. A cell counts as relaxed if no force is over 0.15 eV/Å. A learned potential proposes how the ions follow a strain or a field, and directions in which it slides are pinned. That can leave one cell's modulus a fifth too high. The moduli are Voigt's averages, an upper bound. Neighbours are counted within 0.4 Å of the sum of their covalent radii but not across four-membered rings, and their means are over the atoms other than hydrogen. The mean bond length averages each kind of bond's median, and leaves out bonds to hydrogen. The formation energy is from the elements' crystals and molecules, whose runs had their own cutoff and k-meshes, with no correction. The electrons' responses are plain r²SCAN's. The spectrum is of independent electrons on a finer mesh, with the empty bands raised by HSE06's shift. The index is at 633 nm, from ε∞ in a finite field, with that spectrum's dispersion. A defect's absorption can pull a cell's index below √ε∞.", "check_against_measurements": {"summary": "Against measurements on deposited films, at their measured densities, this method's mean error, and its root-mean-square error in a change, were: Young's modulus 15% high and 31% (9 cases, and 4 with no value); index 31% high and 76% (10 cases, and 7 with no value); dielectric constant κ 4% low and 23% (13 cases, and 1 with no value). Over amorphous materials of all sorts, they were 1% high and 2% for 50 bond lengths, and 1% high and 13% for 53 coordination numbers. The index did no better than predicting no change. No formation energy or thermal conductivity was compared.", "properties": {"Young's modulus": {"bar": "missed, with an error in a change of 31%, against a bar of 22% and 143% for predicting no change", "least_change_taken_as_resolved": "37%"}, "dielectric constant κ": {"bar": "missed, with an error in a change of 23%, against a bar of 15% and 40% for predicting no change", "least_change_taken_as_resolved": "27%"}, "mean bond length": {"bar": "missed, with an error in a change of 2.7% among films, against a bar of 2% and 22% for predicting no change", "least_change_taken_as_resolved": "4%"}, "mean coordination number": {"bar": "missed, with an error in a change of 13% (15% among films), against a bar of 10% and 69% for predicting no change", "least_change_taken_as_resolved": "17%"}}, "failed": {"refractive index": "an error in a change of 76%, against a bar of 3.5% and 18% for predicting no change"}}, "atoms_in_the_cell": {"B": 67, "N": 33}, "density_g_per_cm3": 3.014, "youngs_modulus_gpa": 556.116, "mean_coordination": 4.38, "mean_bond_length_angstrom": 1.643, "formation_energy_ev_per_atom": -0.496, "pressure_gpa": 7.096, "bulk_modulus_gpa": 306.449, "shear_modulus_gpa": 232.189, "hse06_gap_between_levels_at_gamma_ev": 0.766, "failures": ["It gave no response to a field. Its ε∞ was very uneven or far too large, as a level in the gap can make it, and is left out."], "structure_from_the_learned_potential": {"cubic_cell_side_angstrom": 8.679, "positions_angstrom": {"B": [[4.704, 1.75, 3.453], [4.524, 0.642, 4.811], [3.428, 3.844, 2.366], [1.755, 1.981, 7.991], [6.043, 1.493, 4.909], [8.162, 8.416, 8.199], [5.599, 1.865, 7.485], [8.284, 6.575, 1.155], [4.027, 7.3, 2.271], [3.712, 3.794, 7.019], [3.683, 8.397, 7.277], [5.18, 4.461, 4.995], [8.276, 8.537, 3.017], [1.349, 6.465, 8.118], [1.302, 1.249, 2.172], [4.503, 3.545, 0.533], [4.237, 8.575, 0.228], [5.57, 0.849, 0.731], [6.882, 2.131, 6.282], [7.819, 2.298, 2.743], [7.373, 0.72, 0.619], [0.704, 0.461, 5.836], [2.15, 4.148, 0.18], [6.813, 2.929, 0.388], [6.378, 6.805, 2.883], [4.562, 6.084, 4.5], [7.026, 4.542, 3.071], [1.734, 8.429, 1.434], [1.969, 5.969, 1.841], [1.211, 3.263, 6.54], [2.255, 5.003, 4.198], [1.058, 1.48, 4.552], [0.06, 6.139, 3.611], [3.711, 6.087, 8.464], [0.7, 4.371, 2.14], [5.66, 0.585, 2.419], [6.962, 0.715, 7.34], [0.645, 2.369, 0.626], [3.369, 0.752, 5.981], [5.327, 0.212, 7.692], [8.641, 8.273, 1.153], [5.082, 4.673, 2.441], [6.011, 4.944, 7.526], [5.263, 7.254, 6.805], [1.94, 0.625, 7.026], [4.062, 0.251, 3.123], [2.147, 7.528, 3.855], [2.796, 1.45, 3.008], [0.489, 5.545, 6.021], [2.791, 6.436, 6.101], [4.623, 2.06, 6.031], [7.71, 6.877, 7.545], [2.867, 3.474, 4.663], [7.386, 0.585, 5.708], [6.825, 6.045, 5.307], [8.453, 4.564, 8.331], [8.539, 7.84, 5.358], [6.242, 2.358, 3.408], [7.603, 3.647, 5.892], [2.609, 0.494, 0.015], [1.231, 8.11, 8.505], [0.096, 3.778, 4.524], [2.765, 0.316, 4.353], [6.178, 8.396, 4.73], [2.383, 1.916, 1.057], [6.478, 4.955, 1.391], [5.825, 6.787, 0.463]], "N": [[2.249, 4.733, 2.672], [3.482, 2.736, 3.414], [7.233, 5.899, 3.775], [6.969, 4.301, 8.662], [6.789, 6.486, 1.451], [8.026, 6.606, 6.064], [2.374, 5.656, 0.331], [5.473, 2.392, 0.305], [4.53, 4.582, 8.019], [3.788, 6.864, 7.111], [8.603, 6.033, 8.452], [3.125, 3.245, 0.991], [0.757, 3.877, 0.681], [6.64, 8.305, 3.211], [1.619, 6.128, 6.703], [4.1, 3.489, 5.653], [1.377, 2.87, 5.081], [7.851, 2.092, 0.972], [6.379, 4.717, 6.006], [6.193, 6.496, 7.757], [2.454, 7.305, 2.316], [2.992, 6.332, 4.649], [5.81, 3.871, 3.64], [0.074, 4.168, 6.848], [4.908, 6.249, 3.008], [0.416, 7.554, 3.941], [2.368, 3.423, 7.489], [5.637, 7.065, 5.347], [0.759, 5.174, 4.587], [0.167, 1.278, 3.218], [4.43, 7.121, 0.764], [8.361, 3.669, 3.038], [0.445, 5.862, 2.146]]}}, "structure_relaxed_by_dft": {"cubic_cell_side_angstrom": 8.679, "positions_angstrom": {"B": [[4.645, 1.772, 3.345], [4.595, 0.636, 4.781], [3.401, 3.831, 2.354], [1.773, 1.95, 7.973], [6.126, 1.46, 4.92], [8.182, 8.472, 8.161], [5.644, 1.887, 7.53], [8.31, 6.591, 1.189], [4.051, 7.288, 2.262], [3.683, 3.845, 7.01], [3.535, 8.347, 7.35], [5.171, 4.464, 4.971], [8.286, 8.529, 3.081], [1.361, 6.456, 8.123], [1.209, 1.183, 2.14], [4.471, 3.606, 0.572], [4.256, 8.593, 0.213], [5.465, 0.952, 0.687], [6.829, 2.177, 6.315], [7.807, 2.304, 2.721], [7.348, 0.746, 0.616], [0.683, 0.46, 5.857], [2.126, 4.15, 0.174], [6.802, 2.978, 0.402], [6.39, 6.788, 2.885], [4.564, 6.067, 4.472], [7.046, 4.542, 3.034], [1.791, 8.313, 1.377], [1.976, 5.951, 1.857], [1.206, 3.323, 6.53], [2.259, 4.981, 4.209], [1.002, 1.518, 4.608], [0.067, 6.135, 3.637], [3.717, 6.073, 8.455], [0.7, 4.373, 2.147], [5.76, 0.638, 2.48], [6.896, 0.686, 7.402], [0.609, 2.385, 0.6], [3.555, 0.748, 6.068], [5.143, 0.234, 7.43], [0.03, 8.392, 1.207], [5.024, 4.661, 2.37], [6.006, 4.96, 7.515], [5.294, 7.255, 6.797], [1.982, 0.599, 6.998], [4.098, 0.24, 3.107], [2.18, 7.511, 3.892], [2.788, 1.364, 3.006], [0.49, 5.542, 6.026], [2.794, 6.409, 6.094], [4.761, 2.1, 6.012], [7.709, 6.892, 7.569], [2.858, 3.457, 4.675], [7.493, 0.584, 5.766], [6.823, 6.019, 5.302], [8.443, 4.579, 8.339], [8.504, 7.8, 5.385], [6.211, 2.361, 3.38], [7.573, 3.657, 5.884], [2.594, 0.467, 8.663], [1.206, 8.126, 8.39], [0.055, 3.792, 4.527], [2.802, 0.281, 4.392], [6.27, 8.383, 4.743], [2.313, 1.9, 1.016], [6.487, 4.954, 1.384], [5.839, 6.743, 0.479]], "N": [[2.236, 4.714, 2.678], [3.427, 2.706, 3.397], [7.241, 5.887, 3.782], [6.955, 4.327, 8.651], [6.827, 6.505, 1.464], [8.022, 6.588, 6.086], [2.378, 5.65, 0.343], [5.443, 2.448, 0.315], [4.51, 4.61, 8.02], [3.784, 6.856, 7.102], [8.614, 6.056, 8.483], [3.093, 3.216, 0.99], [0.736, 3.882, 0.685], [6.676, 8.301, 3.221], [1.633, 6.085, 6.71], [4.111, 3.492, 5.664], [1.373, 2.881, 5.1], [7.819, 2.128, 0.995], [6.366, 4.712, 5.989], [6.207, 6.486, 7.761], [2.486, 7.291, 2.316], [2.984, 6.308, 4.639], [5.8, 3.862, 3.587], [0.048, 4.163, 6.864], [4.905, 6.234, 2.981], [0.44, 7.56, 3.979], [2.348, 3.45, 7.474], [5.656, 7.061, 5.329], [0.753, 5.167, 4.597], [0.146, 1.28, 3.247], [4.449, 7.126, 0.752], [8.36, 3.663, 3.043], [0.453, 5.87, 2.166]]}}, "run_times": ["melt and quenches on learned NEPs in LAMMPS, and an anneal on PET-MAD-S 1.6, 6 runs (100 atoms): 7,318 to 8,529 s each on 4 vCPUs (AMD EPYC).", "r²SCAN+rVV10 relaxation in VASP, 6 runs (100 atoms): 349 to 691 s each on 16 vCPUs (AMD EPYC, Intel Xeon).", "r²SCAN response to a field in VASP, 3 runs (100 atoms): 449 to 3,627 s each on 16 vCPUs (AMD EPYC, Intel Xeon).", "r²SCAN+rVV10 force constants in VASP, 2 runs (100 atoms): 542 to 613 s each on 16 vCPUs (AMD EPYC).", "r²SCAN+rVV10 elastic constants in VASP, 6 runs (100 atoms): 540 to 2,878 s each on 16 vCPUs (AMD EPYC, Intel Xeon).", "HSE06 levels in VASP, 4 runs (100 atoms): 37 to 67 s each on 16 vCPUs (AMD EPYC, Intel Xeon).", "r²SCAN optical spectrum in VASP, 4 runs (100 atoms): 131 to 226 s each on 16 vCPUs (AMD EPYC, Intel Xeon).", "r²SCAN response to a field in VASP, with no result: 1,573 s on 16 vCPUs (Intel Xeon).", "r²SCAN+rVV10 force constants in VASP, with no result: 629 s on 16 vCPUs (AMD EPYC)."]}